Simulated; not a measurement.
{"material": "amorphous SiO₂/largely crystalline HfO₂ with an oxide layer of 75% Nb and 25% Sn", "family": "dipole layers between amorphous silica and largely crystalline hafnia", "design": {"dopant": "Nb", "codopant": "Sn", "share": 25}, "added_cations_1e14_per_cm2": {"Nb": 5.44, "Sn": 1.81}, "method": "Learned potentials made this structure. NEP89 quenched the two films, and PET-MAD relaxed them, and then, with every mass set to 25 u, melted the middle of the stack at 5000 K, held it at 3200 K for 4.5 ps, cooled it to 1400 K in 9 ps and then to 100 K, and relaxed it. r²SCAN at 500 eV (PAW, Γ point, dipole correction) then relaxed it for up to 12 steps, towards 0.12 eV/Å. Atoms tagged 0 stayed where the potentials put them, and those tagged 2 moved as one body. The undoped stacks' and crystalline oxides' values were calculated beforehand in the DFT code, with the same PAW files. A threshold shift is the vacuum step of a blank, which is the same stack with a layer of HfO₂, less this stack's.", "check_against_measurements": "This method missed its check: for six elements, differences between mean shifts were 0.32 V off, where 0.25 was allowed and predicting no change gives 0.44. That supports a large change's direction, and not its size. The other quantities are unchecked. No measured shift was compared for Nb. No measured shift was compared for Sn.", "limits": "There is no silicon channel, gate metal or fixed charge, and the layer was put at the interface by hand. The potentials have no explicit long-range electrostatics. PET-MAD's energies favour large dipoles more than r²SCAN's do, so it probably exaggerates differences between layers. The slab's free faces can set its gap. The melt's height is fixed by an assumed volume for each oxide, which the added thickness mostly repeats.", "note": "This is one small glass. Its step scatters from glass to glass by 0.6 to 1.2 V, depending on the layer, so only the mean of many is a prediction. A state's shares are as the DFT code divides it among the atoms, and another division would give other shares.", "zero_of_the_shifts": "The blank only adds HfO₂ to HfO₂, which should shift nothing, yet its vacuum step lies 0.26 ± 0.05 V from that of the stack with no layer, for an unknown cause. So the zero of these shifts is unsure by about that much, and those from the blank were mostly more negative than the measured ones. This layer's mean shift is negative from the blank and positive from the stack with no layer, so the calculation doesn't show which way it moves a threshold.", "threshold_shift_of_all_cells_V": {"mean": -0.261, "standard_error": 0.077, "cells": 123, "mean_from_the_stack_with_no_layer": 0.012}, "r2SCAN": {"vacuum_step_hafnia_less_silica_eV": -0.869, "slab_gap_eV": 3.429, "highest_filled_state_shares": {"O": 0.95, "Si": 0.0, "Hf": 0.01, "Nb": 0.02, "Sn": 0.02}, "lowest_empty_state_shares": {"O": 0.32, "Si": 0.01, "Hf": 0.04, "Nb": 0.61, "Sn": 0.01}, "threshold_shift_V": -0.961, "largest_force_left_eV_per_angstrom": 0.065, "dopants": {"Nb": {"effective_coordination_number": 4.79, "oxygen_bond_angstrom": 1.926, "share_of_its_oxygens_on_Si": 0.24, "share_of_its_oxygens_on_Hf": 0.55}, "Sn": {"effective_coordination_number": 5.79, "oxygen_bond_angstrom": 2.059, "share_of_its_oxygens_on_Si": 0.08, "share_of_its_oxygens_on_Hf": 0.5}}, "Si_O_Si_bridges": 43, "oxygens_on_one_Si": 9, "O_O_bonds": 0}, "structure_from_the_learned_potentials": {"cell_angstrom": [10.5, 10.5, 30.0], "elements": "O O Si O O Si O O O O Si Si O Si O O Si Si Si O Si O O O Si Si O O O O Si Si O O O O Si O O O O O Si O Si Si O Si O O O O Si O O O O O O O O Si O Si Si Si O O Si O O O O O Hf O O O O O O Hf Hf Hf Hf O Hf Hf O O O O O O O Hf O Hf O O O O O O Hf O Hf Hf O O Hf O Hf O O O O O Hf Hf Hf O O Hf O O O Hf O O O Hf Hf O O Hf O O O O Hf Hf O O Nb O O O O O O Sn O O O Sn O O O Nb O O O O Nb Nb Nb O Nb O O", "tags": "100111001101111001110010100101000110100000010100001100010110011111110101211221212111122111112222212112211222112221221111111122221112212212112222111111111111111111111111111", "positions_angstrom": [[9.81, 5.36, 11.016], [4.109, 6.675, 7.566], [1.584, 4.051, 8.09], [9.19, 10.015, 12.429], [8.848, 3.369, 12.521], [1.916, 4.062, 11.214], [2.352, 7.379, 5.813], [8.678, 5.124, 7.707], [3.766, 1.926, 10.079], [8.759, 3.361, 9.81], [1.629, 8.667, 6.534], [9.107, 6.463, 12.016], [1.843, 5.428, 12.046], [1.451, 8.893, 9.707], [5.942, 9.662, 13.159], [1.655, 8.47, 8.16], [7.398, 9.168, 8.623], [1.551, 6.987, 12.044], [9.797, 10.047, 13.931], [6.124, 4.319, 19.006], [3.836, 0.393, 6.392], [2.869, 3.189, 7.622], [5.593, 1.116, 14.917], [0.127, 3.354, 7.926], [8.766, 4.262, 13.9], [7.943, 5.652, 6.343], [7.91, 9.407, 5.523], [10.447, 9.252, 10.183], [6.96, 10.434, 7.703], [1.981, 7.677, 10.635], [5.672, 6.67, 7.986], [6.789, 10.482, 6.082], [5.194, 10.15, 5.841], [2.374, 10.207, 9.873], [2.507, 7.639, 13.206], [5.534, 3.272, 6.748], [9.053, 9.21, 11.027], [0.074, 8.82, 6.046], [6.182, 8.06, 8.682], [6.534, 6.389, 6.655], [7.602, 4.289, 5.47], [2.514, 9.981, 6.14], [3.943, 3.288, 6.392], [4.964, 10.162, 10.478], [9.007, 8.393, 6.249], [5.032, 10.474, 12.107], [3.984, 0.674, 7.997], [2.973, 6.073, 6.56], [8.116, 2.613, 7.373], [3.692, 1.853, 5.638], [0.595, 3.111, 11.308], [1.988, 4.385, 9.634], [9.042, 3.619, 8.221], [3.614, 4.779, 5.738], [7.008, 1.477, 5.437], [7.34, 5.629, 11.359], [8.846, 6.849, 5.696], [3.2, 3.415, 11.969], [9.75, 8.6, 14.781], [8.65, 8.45, 7.847], [5.913, 5.393, 8.954], [3.79, 0.408, 9.571], [9.229, 0.782, 14.762], [9.613, 3.76, 11.17], [4.446, 2.644, 11.334], [6.398, 4.932, 10.398], [8.427, 7.761, 11.327], [5.572, 3.68, 10.818], [7.038, 2.917, 6.207], [7.91, 9.8, 10.018], [1.665, 5.462, 7.312], [5.244, 1.587, 12.246], [0.318, 6.052, 24.556], [10.052, 9.673, 17.159], [2.367, 4.323, 20.399], [7.959, 7.793, 22.547], [5.238, 0.798, 22.743], [8.864, 0.764, 18.812], [8.003, 2.542, 24.502], [1.307, 9.486, 20.686], [0.313, 2.552, 24.561], [10.286, 9.557, 19.267], [10.153, 6.085, 19.117], [7.608, 7.795, 20.48], [3.834, 7.89, 16.655], [0.311, 9.555, 24.563], [6.711, 4.293, 24.129], [2.376, 7.807, 20.364], [3.734, 0.733, 19.037], [0.918, 10.291, 13.809], [2.023, 5.485, 16.362], [6.509, 9.58, 20.697], [7.959, 4.291, 22.544], [8.003, 9.538, 24.508], [5.238, 4.298, 22.739], [1.461, 7.803, 24.134], [10.488, 0.8, 22.745], [2.352, 0.83, 20.447], [2.708, 7.809, 22.547], [4.767, 4.055, 15.039], [3.794, 2.608, 20.859], [7.958, 0.79, 22.549], [5.238, 7.801, 22.741], [6.539, 2.514, 20.667], [5.08, 6.032, 19.227], [10.486, 7.803, 22.747], [4.123, 2.549, 23.028], [6.709, 7.794, 24.132], [0.884, 4.278, 18.562], [4.608, 6.093, 17.191], [1.459, 0.803, 24.137], [8.008, 6.037, 24.502], [9.374, 2.547, 23.031], [9.059, 2.47, 20.87], [5.562, 2.546, 24.556], [2.754, 9.554, 24.507], [6.171, 0.724, 18.937], [8.961, 4.348, 19.006], [7.608, 4.301, 20.458], [7.634, 0.808, 20.46], [10.25, 2.572, 19.182], [9.055, 9.609, 20.901], [4.984, 9.465, 17.253], [5.053, 2.502, 19.189], [2.709, 4.301, 22.543], [2.759, 6.053, 24.497], [2.756, 2.556, 24.505], [9.376, 6.047, 23.03], [0.903, 7.881, 18.64], [7.422, 9.837, 16.079], [3.784, 6.078, 20.82], [9.372, 9.55, 23.034], [6.708, 0.793, 24.134], [3.869, 9.452, 20.838], [5.565, 6.047, 24.553], [4.126, 6.05, 23.025], [9.076, 6.08, 20.901], [10.488, 4.298, 22.745], [1.247, 6.058, 20.455], [8.928, 7.813, 18.989], [1.464, 4.3, 24.132], [4.122, 9.55, 23.032], [5.561, 9.546, 24.56], [2.709, 0.807, 22.55], [2.526, 9.388, 13.878], [10.052, 6.284, 16.929], [2.078, 2.981, 16.142], [3.449, 10.233, 12.522], [0.036, 7.297, 12.441], [1.27, 2.658, 20.611], [4.843, 2.756, 17.18], [8.777, 0.854, 16.697], [5.299, 7.868, 15.26], [1.864, 8.186, 15.875], [6.064, 7.846, 19.059], [3.648, 4.333, 16.652], [10.104, 4.1, 14.838], [7.446, 3.743, 14.623], [0.873, 0.802, 19.039], [6.08, 2.762, 15.551], [3.585, 7.945, 18.753], [8.727, 5.83, 13.472], [6.552, 6.055, 20.728], [10.09, 2.464, 17.12], [0.081, 8.002, 16.387], [0.663, 4.055, 16.421], [5.85, 9.66, 15.192], [3.673, 9.791, 15.225], [5.091, 9.635, 19.225], [3.592, 4.283, 18.823], [7.346, 2.212, 16.855]]}, "structure_after_r2SCAN": {"cell_angstrom": [10.5, 10.5, 30.0], "elements": "O O Si O O Si O O O O Si Si O Si O O Si Si Si O Si O O O Si Si O O O O Si Si O O O O Si O O O O O Si O Si Si O Si O O O O Si O O O O O O O O Si O Si Si Si O O Si O O O O O Hf O O O O O O Hf Hf Hf Hf O Hf Hf O O O O O O O Hf O Hf O O O O O O Hf O Hf Hf O O Hf O Hf O O O O O Hf Hf Hf O O Hf O O O Hf O O O Hf Hf O O Hf O O O O Hf Hf O O Nb O O O O O O Sn O O O Sn O O O Nb O O O O Nb Nb Nb O Nb O O", "tags": "100111001101111001110010100101000110100000010100001100010110011111110101211221212111122111112222212112211222112221221111111122221112212212112222111111111111111111111111111", "positions_angstrom": [[9.682, 5.441, 11.022], [4.109, 6.675, 7.566], [1.584, 4.051, 8.09], [9.006, 10.164, 12.38], [8.593, 3.494, 12.487], [1.776, 4.125, 11.249], [2.352, 7.379, 5.813], [8.678, 5.124, 7.707], [3.76, 2.018, 10.03], [8.718, 3.387, 9.798], [1.629, 8.667, 6.534], [8.966, 6.558, 11.999], [1.805, 5.533, 12.021], [1.39, 8.975, 9.687], [5.667, 9.775, 13.236], [1.655, 8.47, 8.16], [7.398, 9.168, 8.623], [1.44, 7.084, 12.07], [9.485, 10.261, 13.926], [5.543, 4.597, 18.992], [3.836, 0.393, 6.392], [2.869, 3.189, 7.622], [5.171, 1.313, 14.922], [0.127, 3.354, 7.926], [8.381, 4.396, 13.846], [7.943, 5.652, 6.343], [7.91, 9.407, 5.523], [10.39, 9.362, 10.172], [6.96, 10.434, 7.703], [1.889, 7.79, 10.669], [5.672, 6.67, 7.986], [6.789, 10.482, 6.082], [5.194, 10.15, 5.841], [2.275, 10.32, 9.807], [2.318, 7.82, 13.246], [5.534, 3.272, 6.748], [8.984, 9.324, 11.002], [0.074, 8.82, 6.046], [6.182, 8.06, 8.682], [6.534, 6.389, 6.655], [7.602, 4.289, 5.47], [2.514, 9.981, 6.14], [3.943, 3.288, 6.392], [4.822, 10.205, 10.529], [9.007, 8.393, 6.249], [4.813, 10.575, 12.141], [3.984, 0.674, 7.997], [2.973, 6.073, 6.56], [8.116, 2.613, 7.373], [3.692, 1.853, 5.638], [0.438, 3.218, 11.397], [1.919, 4.369, 9.654], [9.042, 3.619, 8.221], [3.614, 4.779, 5.738], [7.008, 1.477, 5.437], [7.233, 5.777, 11.337], [8.846, 6.849, 5.696], [2.986, 3.362, 12.011], [9.398, 8.825, 14.767], [8.65, 8.45, 7.847], [5.913, 5.393, 8.954], [3.723, 0.481, 9.567], [8.811, 0.977, 14.704], [9.463, 3.848, 11.19], [4.295, 2.727, 11.361], [6.254, 5.04, 10.46], [8.37, 7.867, 11.267], [5.338, 3.9, 10.981], [7.038, 2.917, 6.207], [7.856, 9.892, 9.98], [1.665, 5.462, 7.312], [5.118, 1.675, 12.245], [-0.364, 6.328, 24.531], [9.585, 9.938, 17.134], [1.752, 4.588, 20.351], [7.276, 8.07, 22.523], [4.556, 1.074, 22.718], [8.286, 1.021, 18.779], [7.32, 2.818, 24.477], [0.672, 9.737, 20.664], [-0.37, 2.828, 24.536], [9.678, 9.828, 19.247], [9.539, 6.344, 19.085], [6.995, 8.061, 20.446], [3.372, 8.141, 16.653], [-0.371, 9.831, 24.538], [6.028, 4.569, 24.104], [1.755, 8.073, 20.329], [3.145, 1.007, 19.015], [0.604, 10.533, 13.834], [1.538, 5.712, 16.279], [5.866, 9.853, 20.679], [7.276, 4.567, 22.519], [7.32, 9.815, 24.483], [4.555, 4.574, 22.714], [0.778, 8.08, 24.109], [9.806, 1.076, 22.72], [1.746, 1.098, 20.421], [2.026, 8.085, 22.522], [4.318, 4.298, 14.994], [3.152, 2.884, 20.827], [7.276, 1.066, 22.524], [4.555, 8.077, 22.716], [5.904, 2.784, 20.645], [4.478, 6.294, 19.234], [9.803, 8.079, 22.722], [3.44, 2.825, 23.004], [6.026, 8.07, 24.107], [0.314, 4.541, 18.551], [4.09, 6.334, 17.184], [0.776, 1.079, 24.112], [7.325, 6.314, 24.478], [8.691, 2.824, 23.006], [8.415, 2.738, 20.84], [4.879, 2.822, 24.531], [2.072, 9.83, 24.482], [5.585, 1.0, 18.905], [8.374, 4.608, 18.98], [6.996, 4.572, 20.43], [7.02, 1.082, 20.42], [9.65, 2.833, 19.178], [8.405, 9.881, 20.867], [4.472, 9.74, 17.267], [4.453, 2.771, 19.164], [2.027, 4.577, 22.518], [2.077, 6.329, 24.473], [2.074, 2.832, 24.48], [8.693, 6.323, 23.005], [0.328, 8.152, 18.587], [7.009, 10.067, 16.168], [3.139, 6.347, 20.796], [8.689, 9.826, 23.009], [6.025, 1.069, 24.109], [3.22, 9.729, 20.809], [4.883, 6.323, 24.528], [3.444, 6.326, 23.0], [8.429, 6.349, 20.864], [9.805, 4.574, 22.72], [0.614, 6.331, 20.418], [8.345, 8.079, 18.964], [0.781, 4.577, 24.107], [3.439, 9.826, 23.007], [4.878, 9.822, 24.535], [2.026, 1.083, 22.525], [2.204, 9.606, 13.832], [9.568, 6.52, 16.903], [1.609, 3.213, 16.21], [3.201, 10.427, 12.496], [-0.086, 7.34, 12.467], [0.638, 2.937, 20.603], [4.394, 3.032, 17.138], [8.327, 1.11, 16.639], [4.908, 8.091, 15.337], [1.438, 8.454, 15.873], [5.478, 8.103, 19.038], [3.174, 4.578, 16.586], [9.634, 4.21, 14.874], [6.978, 3.914, 14.438], [0.284, 1.069, 19.043], [5.634, 2.996, 15.489], [3.005, 8.202, 18.731], [8.489, 5.969, 13.444], [5.92, 6.326, 20.729], [9.605, 2.679, 17.122], [-0.334, 8.244, 16.418], [0.183, 4.296, 16.448], [5.464, 9.866, 15.239], [3.295, 10.017, 15.195], [4.493, 9.91, 19.221], [3.012, 4.534, 18.786], [6.905, 2.493, 16.784]]}, "run_times": ["melt and quench of 2 cells with the learned potential PET-MAD, 64 runs (171 atoms): 3,361 to 6,929 s each on 4 vCPUs (AMD EPYC, Intel Xeon).", "r²SCAN relaxation, 128 runs (171 atoms): 155 to 892 s each on 16 vCPUs (AMD EPYC, Intel Xeon).", "HSE06 single point, 4 runs (171 atoms): 633 to 824 s each on 16 vCPUs (AMD EPYC, Intel Xeon)."]}